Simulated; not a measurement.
{"formula": "Sc6PdIn5", "space_group": "Cmmm", "property": "Bader charges", "method": {"name": "r²SCAN, with Bader's analysis of the density", "program": "our DFT code", "known_error": "In our tests on over 100 crystals, our DFT code's and VASP's mean charges of an element differed by 0.01 e in the median, and by about 0.3 e at most, in perchlorates, where our DFT code's match a calculation with all the electrons."}, "notes": ["A Bader charge is not an oxidation state: in a salt it's usually smaller, and in an alloy it also counts how the atoms share the space.", "Our own script averages the atoms' charges, and gives any maximum of the density on a bond between two like atoms of a non-metal or metalloid to those atoms.", "Electrons between the atoms, as in an electride, count as an atom's unless the density has a maximum there."], "caution": "The crystal's structure or ground state is in some doubt; see the notes after the results.", "values": {"mean_charges_e": {"Sc": 1.34, "Pd": -1.66, "In": -1.28}, "mean_basin_volumes_Å3": {"Sc": 13.2, "Pd": 28.1, "In": 30.2}}, "structure": {"cell": {"a": 4.528, "b": 13.628, "c": 8.36}, "sites": [["Sc", "4k", 0, 0, 0.2402], ["Sc", "8n", 0, 0.3352, 0.2433], ["Pd", "2b", 0.5, 0, 0], ["In", "2c", 0.5, 0, 0.5], ["In", "4i", 0, 0.1613, 0], ["In", "4j", 0, 0.1669, 0.5]], "relaxed_in": "r²SCAN", "starting_structure": "a calculated one from the Alexandria database"}, "ground_state": {"method": "r²SCAN", "program": "our DFT code", "energy_above_hull_meV_per_atom": 60, "magnetic_order": "antiferromagnetic", "kind_of_order_is_decided_in_this_method": false}, "notes_on_the_results": {"notes": ["The remaining notes are on the crystal's structure and ground state.", "The magnetic order is undecided, since the lowest states are too close to rank with confidence. DFT often gives a metal weak moments that the real one lacks, so this one's may not be real."]}, "run_times": {"this_property": ["Our DFT code, r²SCAN single point with Bader charges (12 atoms, 384 k-points, spin-polarised): 89 s on 16 vCPUs (AMD EPYC)."]}}